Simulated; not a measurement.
{"series": "The cleavage of WC-type crystals on (0 1 -1 2)", "what_changes": "the crystal", "about": "These values are gathered from the members' own records, and the series may have further members that aren't given here. A pair of members is compared in the methods that have both. The methods disagree on it if two put it in opposite orders, each by more than any stated margin, and it's otherwise too close to tell if one is within that margin. Signs are counted likewise. A percentage is null where the mean size is within the margin. Agreement between methods doesn't show that they're right.", "quantities": [{"quantity": "the lowest relaxed work of separation, in J/m²", "methods_and_checks": ["The work of separation is the energy to part the crystal at a cut, per unit area, and so is the sum of the two new faces' energies. The rigid one moves the two sides apart with no atom relaxed, and the traction is its slope with the opening. r²SCAN relaxed a member in VASP 6.6.1 (a patched build), and any other functional is a single point on its structures, strained to its own lattice but for HSE06 and r²SCAN+rVV10. The main method missed its check against published measurements, most of them taken from abstracts or at second hand: Griffith's toughness was off by 64% (1.3 MPa√m) at the median of 12 measured planes of metallic crystals, and too low in 9, as plastic flow adds to the real one, and the order was right in 60% of the pairs whose measurements differ by over 30%. The plane of lowest toughness was one that is seen to cleave most readily in 36 of 47 crystals."], "members": [{"member": "TaN", "note": "r²SCAN gave the host's atoms at the faces moments of up to 0.5 μB, though the crystal isn't a magnet. It tends to overstate metals' magnetism.", "r2SCAN": 6.45, "PBEsol": 6.72, "RPBE": 5.29, "r2SCAN+rVV10": 7.2}, {"member": "WC", "note": "From either of two starts, a single point for PBEsol's value kept under half the moments of the state that it repeats, so it may be another magnetic state's. From either of two starts, a single point for RPBE's value kept under half the moments of the state that it repeats, so it may be another magnetic state's. r²SCAN gave the host's atoms at the faces moments of up to 0.43 μB, though the crystal isn't a magnet. It tends to overstate metals' magnetism.", "r2SCAN": 8.06, "PBEsol": 8.49, "RPBE": 7.02, "r2SCAN+rVV10": 8.87}], "agreement": {"margin": 0.03, "all methods": {"on_each_member's_sign": {"agree": 2, "disagree": 0}, "on_each_pair's_order": {"agree": 1, "disagree": 0}}, "PBEsol against r2SCAN": {"on_each_member's_sign": {"agree": 2, "disagree": 0}, "on_each_pair's_order": {"agree": 1, "disagree": 0}, "mean_difference": 0.35, "mean_absolute_difference_as_percent_of_the_mean_size": 4.8, "mean_absolute_difference_in_changes_between_members_as_percent_of_their_mean_size": 9.9}, "RPBE against r2SCAN": {"on_each_member's_sign": {"agree": 2, "disagree": 0}, "on_each_pair's_order": {"agree": 1, "disagree": 0}, "mean_difference": -1.1, "mean_absolute_difference_as_percent_of_the_mean_size": 15.2, "mean_absolute_difference_in_changes_between_members_as_percent_of_their_mean_size": 7.5}, "r2SCAN+rVV10 against r2SCAN": {"on_each_member's_sign": {"agree": 2, "disagree": 0}, "on_each_pair's_order": {"agree": 1, "disagree": 0}, "mean_difference": 0.78, "mean_absolute_difference_as_percent_of_the_mean_size": 10.8, "mean_absolute_difference_in_changes_between_members_as_percent_of_their_mean_size": 3.7}}}, {"quantity": "the rigid work of separation, in J/m²", "methods_and_checks": ["The work of separation is the energy to part the crystal at a cut, per unit area, and so is the sum of the two new faces' energies. The rigid one moves the two sides apart with no atom relaxed, and the traction is its slope with the opening. r²SCAN relaxed a member in VASP 6.6.1 (a patched build), and any other functional is a single point on its structures, strained to its own lattice but for HSE06 and r²SCAN+rVV10. The main method missed its check against published measurements, most of them taken from abstracts or at second hand: Griffith's toughness was off by 64% (1.3 MPa√m) at the median of 12 measured planes of metallic crystals, and too low in 9, as plastic flow adds to the real one, and the order was right in 60% of the pairs whose measurements differ by over 30%. The plane of lowest toughness was one that is seen to cleave most readily in 36 of 47 crystals."], "members": [{"member": "TaN", "note": "r²SCAN gave the host's atoms at the faces moments of up to 0.5 μB, though the crystal isn't a magnet. It tends to overstate metals' magnetism.", "r2SCAN": 8.81, "PBEsol": 8.91, "RPBE": 7.37, "r2SCAN+rVV10": 9.56}, {"member": "WC", "note": "From either of two starts, a single point for PBEsol's value kept under half the moments of the state that it repeats, so it may be another magnetic state's. From either of two starts, a single point for RPBE's value kept under half the moments of the state that it repeats, so it may be another magnetic state's. r²SCAN gave the host's atoms at the faces moments of up to 0.43 μB, though the crystal isn't a magnet. It tends to overstate metals' magnetism.", "r2SCAN": 10.73, "PBEsol": 11.01, "RPBE": 9.47, "r2SCAN+rVV10": 11.53}], "agreement": {"margin": 0.03, "all methods": {"on_each_member's_sign": {"agree": 2, "disagree": 0}, "on_each_pair's_order": {"agree": 1, "disagree": 0}}, "PBEsol against r2SCAN": {"on_each_member's_sign": {"agree": 2, "disagree": 0}, "on_each_pair's_order": {"agree": 1, "disagree": 0}, "mean_difference": 0.19, "mean_absolute_difference_as_percent_of_the_mean_size": 1.9, "mean_absolute_difference_in_changes_between_members_as_percent_of_their_mean_size": 9.4}, "RPBE against r2SCAN": {"on_each_member's_sign": {"agree": 2, "disagree": 0}, "on_each_pair's_order": {"agree": 1, "disagree": 0}, "mean_difference": -1.35, "mean_absolute_difference_as_percent_of_the_mean_size": 13.8, "mean_absolute_difference_in_changes_between_members_as_percent_of_their_mean_size": 9.4}, "r2SCAN+rVV10 against r2SCAN": {"on_each_member's_sign": {"agree": 2, "disagree": 0}, "on_each_pair's_order": {"agree": 1, "disagree": 0}, "mean_difference": 0.775, "mean_absolute_difference_as_percent_of_the_mean_size": 7.9, "mean_absolute_difference_in_changes_between_members_as_percent_of_their_mean_size": 2.6}}}, {"quantity": "the peak of the rigid traction, in GPa", "methods_and_checks": ["The work of separation is the energy to part the crystal at a cut, per unit area, and so is the sum of the two new faces' energies. The rigid one moves the two sides apart with no atom relaxed, and the traction is its slope with the opening. r²SCAN relaxed a member in VASP 6.6.1 (a patched build), and any other functional is a single point on its structures, strained to its own lattice but for HSE06 and r²SCAN+rVV10. The main method missed its check against published measurements, most of them taken from abstracts or at second hand: Griffith's toughness was off by 64% (1.3 MPa√m) at the median of 12 measured planes of metallic crystals, and too low in 9, as plastic flow adds to the real one, and the order was right in 60% of the pairs whose measurements differ by over 30%. The plane of lowest toughness was one that is seen to cleave most readily in 36 of 47 crystals."], "members": [{"member": "TaN", "note": "r²SCAN gave the host's atoms at the faces moments of up to 0.5 μB, though the crystal isn't a magnet. It tends to overstate metals' magnetism.", "r2SCAN": 72.2, "PBEsol": 71.6, "RPBE": 62.5, "r2SCAN+rVV10": 74.2}, {"member": "WC", "note": "From either of two starts, a single point for PBEsol's value kept under half the moments of the state that it repeats, so it may be another magnetic state's. From either of two starts, a single point for RPBE's value kept under half the moments of the state that it repeats, so it may be another magnetic state's. r²SCAN gave the host's atoms at the faces moments of up to 0.43 μB, though the crystal isn't a magnet. It tends to overstate metals' magnetism.", "r2SCAN": 83.3, "PBEsol": 84.6, "RPBE": 75.8, "r2SCAN+rVV10": 85.3}], "agreement": {"margin": 0.3, "all methods": {"on_each_member's_sign": {"agree": 2, "disagree": 0}, "on_each_pair's_order": {"agree": 1, "disagree": 0}}, "PBEsol against r2SCAN": {"on_each_member's_sign": {"agree": 2, "disagree": 0}, "on_each_pair's_order": {"agree": 1, "disagree": 0}, "mean_difference": 0.35, "mean_absolute_difference_as_percent_of_the_mean_size": 1.2, "mean_absolute_difference_in_changes_between_members_as_percent_of_their_mean_size": 17.1}, "RPBE against r2SCAN": {"on_each_member's_sign": {"agree": 2, "disagree": 0}, "on_each_pair's_order": {"agree": 1, "disagree": 0}, "mean_difference": -8.6, "mean_absolute_difference_as_percent_of_the_mean_size": 11.1, "mean_absolute_difference_in_changes_between_members_as_percent_of_their_mean_size": 19.8}, "r2SCAN+rVV10 against r2SCAN": {"on_each_member's_sign": {"agree": 2, "disagree": 0}, "on_each_pair's_order": {"agree": 1, "disagree": 0}, "mean_difference": 2.0, "mean_absolute_difference_as_percent_of_the_mean_size": 2.6, "mean_absolute_difference_in_changes_between_members_as_percent_of_their_mean_size": 0.0}}}, {"quantity": "Griffith's toughness at its least, in MPa√m", "methods_and_checks": ["The work of separation is the energy to part the crystal at a cut, per unit area, and so is the sum of the two new faces' energies. The rigid one moves the two sides apart with no atom relaxed, and the traction is its slope with the opening. r²SCAN relaxed a member in VASP 6.6.1 (a patched build), and any other functional is a single point on its structures, strained to its own lattice but for HSE06 and r²SCAN+rVV10. The main method missed its check against published measurements, most of them taken from abstracts or at second hand: Griffith's toughness was off by 64% (1.3 MPa√m) at the median of 12 measured planes of metallic crystals, and too low in 9, as plastic flow adds to the real one, and the order was right in 60% of the pairs whose measurements differ by over 30%. The plane of lowest toughness was one that is seen to cleave most readily in 36 of 47 crystals."], "members": [{"member": "TaN", "note": "r²SCAN gave the host's atoms at the faces moments of up to 0.5 μB, though the crystal isn't a magnet. It tends to overstate metals' magnetism.", "r2SCAN": 2.09}, {"member": "WC", "note": "From either of two starts, a single point for PBEsol's value kept under half the moments of the state that it repeats, so it may be another magnetic state's. From either of two starts, a single point for RPBE's value kept under half the moments of the state that it repeats, so it may be another magnetic state's. r²SCAN gave the host's atoms at the faces moments of up to 0.43 μB, though the crystal isn't a magnet. It tends to overstate metals' magnetism.", "r2SCAN": 2.54}]}]}